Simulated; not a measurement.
{"formula": "VOF3", "space_group": "P2_1/c", "property": "vacancy", "of": {"defect": "V vacancy", "charge": 0}, "method": {"name": "r²SCAN+rVV10 supercell, relaxed in a fixed cell", "program": "dft", "known_error": "In 25 pure metals the vacancy's energy was 0.3 eV from the measured one on average and up to 1.1 eV off, and five vacancies other than O's in compounds with a gap were 0.2 to 1.1 eV too low; no alloy or metallic compound was checked, and of magnetic compounds only two oxides, whose O vacancies were 0.3 and 0.9 eV too high."}, "notes": ["It is in a supercell of 80 atoms that repeats every 10.7 Å.", "In the compound the chemical potential of V is at most its element's, and wherever it is lower, the vacancy costs less by as much.", "Only the neutral defect was calculated, though in a crystal with a gap a charged one may cost less.", "The remaining notes are on the crystal's structure and ground state.", "In our tests on thirteen oxides of pentavalent V, the gap in r²SCAN was from 13% narrower than the measured one to 30% wider, and more often wider."], "values": {"formation_energy_with_its_atom_put_in_its_element_eV": 14.86, "the_same_with_no_atom_moved_eV": 18.95, "element_as": "bcc V (space group Im-3m)", "change_of_net_moment_muB": 1.0}, "structure": {"cell": {"a": 5.483, "b": 4.991, "c": 9.255, "beta": 91.19}, "sites": [["V", "4e", 0.1746, 0.0836, 0.3758], ["O", "4e", 0.3029, 0.1664, 0.9406], ["F", "4e", 0.0478, 0.2066, 0.2102], ["F", "4e", 0.1537, 0.6365, 0.0458], ["F", "4e", 0.4105, 0.6105, 0.8146]], "relaxed_in": "r²SCAN+rVV10", "starting_structure": "a measured one from the Crystallography Open Database"}, "ground_state": {"method": "r²SCAN+rVV10", "program": "dft", "energy_above_hull_meV_per_atom": 0, "magnetic_order": "none"}, "notes_on_the_results": {"notes": ["Relaxing moves the nearest atoms: 1 O by 0.88 Å inwards; 2 F by 0.15 Å inwards on average. That counts only the distance from the site, and the whole move is up to 1.35 Å. The distances that shorten by 0.4 Å or more, to under 3.6 Å, are 2 F–O from 2.59 to 1.40 Å, 1 F–F from 2.70 to 2.20 Å, 1 F–O from 3.91 to 2.98 Å and 1 F–F from 3.28 to 2.87 Å.", "The crystal's gap in r²SCAN+rVV10 is 3.79 eV, and the vacancy leaves 1.0 electrons in it, about 0.3 eV above the valence band, and 2.0 electrons in it, about 1.5 eV above the valence band, and 1.0 empty states in it, about 2.1 eV above the valence band. Further empty levels lie down to about 0.1 eV under the conduction band, and further filled levels lie up to about 0.2 eV above the valence band.", "A learned potential (PET-OMat) gave DFT its first guess. It also pushed the atoms around this vacancy to look for other minima, and the lowest that it reached in that way led DFT to the same energy as another starting structure. From the undistorted crystal, DFT reached the same energy. Ten further starting structures for DFT had a new bond or two between the vacancy's anions, or one anion moved into the empty site. Those gave no clearly lower form. Also relaxed: the same site from a starting structure with an anion in the empty site, 0.64 eV higher (its largest move is F's 1.94 Å, its shortest new contact is F–O at 1.39 Å and its highest filled level lies about 1.7 eV above the valence band); the same site from a starting structure with an anion in the empty site, 0.76 eV higher (its largest move is F's 1.71 Å, its shortest new contact is F–O at 1.39 Å and its highest filled level lies about 1.6 eV above the valence band); the same site from a starting structure with an anion in the empty site, 1.11 eV higher (its largest move is F's 1.36 Å, its shortest new contact is F–O at 1.33 Å and its highest filled level lies about 2.0 eV above the valence band); the same site from a starting structure with bonded anions, 1.28 eV higher; the same site from a starting structure with bonded anions, 1.34 eV higher; the same site from a starting structure with an anion in the empty site, 1.54 eV higher."]}, "run_times": {"this_property": ["The learned potential PET-OMat, relaxations of a supercell with a vacancy (79 atoms, 1 defect position): 3.6 min on 16 vCPUs (Intel Xeon).", "r²SCAN+rVV10 relaxation in a fixed cell, 27 runs (9 k-points): from 44 s (80 atoms, 5 steps) to 8.1 min (79 atoms, spin-polarised, 13 steps) on 16 vCPUs, summing to 1.8 h.", "r²SCAN+rVV10 single point, 27 runs (79 atoms, spin-polarised): from 34 s to 4.2 min (both of those: 9 k-points) on 16 vCPUs, summing to 54 min.", "r²SCAN+rVV10 single point, 2 runs (20 atoms): 10 s (36 k-points) and 15 s (64 k-points) on 4 vCPUs (Intel Xeon).", "Together these used 44 vCPU-hours.", "Its runs, timed or not, include those on the perfect crystal, but not any shared ones behind its element's energy."]}}